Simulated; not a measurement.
{"material": "amorphous Ni₇₁Hf₁₅Al₁₄", "nominal_atomic_percent": {"Al": 14.0, "Hf": 15.0, "Ni": 71.0}, "how_its_cells_were_made": "The learned potential PET-MAD-S 1.6 cooled 6 melts of about 100 atoms (starting temperature 2100 to 2500 K) at 23 to 27 K/ps, with its pressure corrected to DFT's, to 45% of their starting temperature, and then to 300 K in a few ps. VASP, in r²SCAN at one k-point, with collinear spin from a ferromagnetic start, then relaxed each glass's atoms and volume at 0 K. So fast a quench leaves more disorder than a real glass has, and the composition may really crystallise or unmix.", "cell": "Number 4 of 6. One cell's values scatter about the glass's.", "atoms_in_the_cell": {"Al": 14, "Hf": 15, "Ni": 71}, "structure": {"method": "A learned potential's quench, relaxed in r²SCAN by VASP.", "cubic_cell_side_angstrom": 10.738, "positions_angstrom": {"Al": [[5.61, 3.43, 4.07], [8.19, 8.16, 0.56], [6.55, 4.09, 10.31], [5.66, 10.02, 4.26], [10.32, 6.93, 9.59], [1.25, 9.0, 10.0], [1.69, 1.28, 1.89], [9.19, 2.54, 6.59], [10.41, 6.45, 6.85], [2.93, 4.46, 1.04], [3.34, 6.93, 5.09], [2.89, 0.84, 6.56], [4.63, 9.55, 1.25], [9.08, 0.47, 1.3]], "Hf": [[9.85, 10.64, 7.76], [2.68, 3.55, 5.35], [7.22, 9.83, 9.03], [4.55, 6.07, 9.78], [5.74, 6.52, 3.47], [9.83, 8.93, 3.36], [9.4, 3.32, 10.55], [8.31, 2.36, 3.63], [1.67, 6.79, 2.78], [1.39, 4.67, 9.11], [4.54, 1.72, 0.66], [3.17, 8.99, 7.56], [5.24, 2.54, 7.21], [9.86, 4.95, 2.85], [7.35, 6.59, 6.53]], "Ni": [[10.72, 2.88, 4.5], [3.73, 1.17, 8.84], [7.51, 1.06, 7.42], [3.96, 8.43, 3.31], [9.68, 9.52, 10.15], [6.04, 4.91, 7.99], [2.61, 0.1, 0.02], [9.12, 0.39, 5.35], [0.64, 1.61, 6.36], [0.54, 8.56, 7.72], [5.93, 8.21, 10.6], [4.87, 10.2, 9.68], [0.86, 5.33, 4.72], [8.56, 1.1, 9.73], [5.3, 8.19, 5.7], [7.24, 2.17, 0.97], [0.47, 4.0, 6.82], [1.98, 1.23, 4.3], [0.89, 10.12, 5.74], [8.83, 5.73, 0.3], [6.51, 6.21, 0.95], [10.67, 2.4, 8.59], [7.55, 5.06, 4.17], [4.39, 1.37, 4.85], [3.6, 4.54, 7.61], [4.06, 3.51, 9.68], [2.13, 7.01, 8.69], [9.05, 5.14, 8.37], [5.11, 5.12, 5.67], [9.47, 6.76, 4.61], [3.56, 8.35, 10.1], [7.81, 10.53, 3.25], [7.61, 4.28, 1.9], [1.03, 7.8, 5.22], [4.1, 6.81, 1.45], [10.41, 2.56, 1.93], [3.31, 9.76, 5.13], [4.26, 6.65, 7.27], [0.18, 0.88, 10.48], [3.59, 5.07, 3.43], [5.86, 1.32, 2.85], [1.61, 9.52, 3.51], [3.63, 2.62, 2.9], [8.27, 6.84, 2.52], [6.17, 1.54, 9.46], [3.59, 0.15, 2.8], [8.83, 8.03, 8.14], [7.54, 8.24, 4.45], [6.55, 8.63, 2.28], [5.19, 4.23, 1.64], [7.19, 3.73, 6.07], [7.27, 6.58, 9.35], [10.52, 0.64, 3.41], [1.5, 0.29, 8.47], [1.52, 3.77, 2.87], [6.76, 10.59, 0.75], [7.34, 9.6, 6.39], [7.75, 3.14, 8.5], [9.53, 8.71, 5.96], [1.97, 5.97, 6.69], [0.52, 4.86, 0.8], [1.84, 2.57, 10.51], [1.93, 6.66, 0.21], [9.35, 4.64, 5.59], [6.76, 1.24, 5.24], [2.24, 2.64, 7.93], [2.44, 8.76, 1.43], [5.19, 10.58, 6.99], [10.47, 7.44, 1.19], [5.72, 8.18, 8.12], [0.42, 9.92, 1.42]]}}, "density": {"method": "The volume that VASP's r²SCAN gave after the learned potential's quench.", "known_error": "Against 31 measured amorphous metals it was 3% high on average, and its root-mean-square error in a change was 9%.", "g_per_cm3": 9.69}}